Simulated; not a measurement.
{"formula": "RbKPbBr4", "space_group": "I4mm", "property": "band gap", "method": {"name": "HSE06, without phonons or spin–orbit coupling, but for the values that name the coupling", "program": "dft", "known_error": "In our tests on ten halides of Tl or Pb, HSE06 without spin–orbit coupling missed the measured gap by 0.3 eV on average, either way."}, "notes": ["The change that spin–orbit coupling makes to the gap is from HSE06 made self-consistent with it.", "If this is a halide perovskite, its gap with the coupling is far too narrow: in our tests by 0.5 eV with germanium, and in static cubic cells by 1.1 to 2.1 with tin and 1.5 with lead.", "Coordinates of k are in the reciprocal axes of the conventional cell."], "structure": {"cell": {"a": 5.821, "c": 16.977}, "sites": [["Rb", "2a", 0, 0, 0], ["K", "2a", 0, 0, 0.2711], ["Pb", "2a", 0, 0, 0.6343], ["Br", "2a", 0, 0, 0.458], ["Br", "2a", 0, 0, 0.8073], ["Br", "4b", 0, 0.5, 0.1393]], "relaxed_in": "r²SCAN+rVV10", "starting_structure": "a calculated one from the Alexandria database"}, "values": {"band_gap_eV": 2.77, "gap_type": "direct", "valence_top_at": "zone-boundary point k = (0.5, 0.5, 0)", "conduction_bottom_at": "zone-boundary point k = (0.5, 0.5, 0)", "least_direct_gap_eV": 2.77, "band_gap_with_spin_orbit_eV": 1.88, "least_direct_gap_with_spin_orbit_eV": 1.88}, "ground_state": {"method": "r²SCAN+rVV10", "program": "dft", "energy_above_hull_meV_per_atom": 101, "band_gap_eV": 2.47, "band_gap_with_spin_orbit_eV": 1.59, "magnetic_order": "none"}, "run_times": {"this_property": ["HSE06 single point with band energies (7 atoms, 32 k-points, bands at 1 k-point): 12 s on 16 vCPUs (Intel Xeon).", "HSE06 single point (7 atoms, 16 k-points): 12 s on 16 vCPUs (Intel Xeon).", "HSE06+SOC single point (7 atoms, 16 k-points): 34 s on 16 vCPUs (Intel Xeon).", "Together these used 15 vCPU-minutes."]}}